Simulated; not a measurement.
{"formula": "C2H11N9O8", "space_group": "Cc", "property": "electric field gradients and quadrupole couplings", "method": {"name": "r²SCAN+rVV10", "program": "dft", "known_error": "In our tests on 74 crystals, 83 quadrupole couplings of various elements lay typically 10% from the measured ones, and within 25% four times in five, though small ones can be far off."}, "notes": ["The gradients are for atoms at rest. Vzz is the tensor's principal value of largest size. A coupling is the size of eQVzz/h, for the isotope's tabulated quadrupole moment Q (Stone, IAEA, INDC(NDS)-0833, 2021). A site's number counts its element's sites in the structure's order.", "Our tests had no ²H, and no ¹⁴N in a molecule. Where water or a CH₃, NH₃ or NH₄ group turns, a measured coupling is an average, and can be far smaller.", "The remaining notes are on the crystal's structure and ground state.", "In a crystal of molecules, the gap in r²SCAN+rVV10 was typically 35 to 45% narrower than by G₀W₀ in our tests."], "caution": "Some of these results are doubtful; see the notes after them.", "structure": {"cell": {"a": 12.892, "b": 6.548, "c": 13.777, "beta": 116.66}, "sites": [["C", "4a", 0, 0.0956, 0], ["C", "4a", 0.2308, 0.2102, 0.5605], ["H", "4a", 0.0086, 0.0034, 0.1456], ["H", "4a", 0.0181, 0.2021, 0.871], ["H", "4a", 0.0857, 0.3558, 0.5394], ["H", "4a", 0.1331, 0.2609, 0.9974], ["H", "4a", 0.0996, 0.3169, 0.4193], ["H", "4a", 0.126, 0.1468, 0.1526], ["H", "4a", 0.2296, 0.2597, 0.7061], ["H", "4a", 0.3529, 0.1329, 0.7116], ["H", "4a", 0.358, 0.4275, 0.9757], ["H", "4a", 0.3807, 0.0609, 0.5686], ["H", "4a", 0.3538, 0.4573, 0.3593], ["O", "4a", 0.0053, 0.4631, 0.2762], ["O", "4a", 0.0164, 0.4506, 0.6291], ["O", "4a", 0.155, 0.3691, 0.7871], ["O", "4a", 0.1677, 0.1232, 0.344], ["O", "4a", 0.2708, 0.3131, 0.2163], ["O", "4a", 0.2938, 0.3183, 0.0695], ["O", "4a", 0.3348, 0.0267, 0.895], ["O", "4a", 0.4355, 0.4063, 0.2242], ["N", "4a", 0.0504, 0.0733, 0.1072], ["N", "4a", 0.0516, 0.2053, 0.953], ["N", "4a", 0.0601, 0.4523, 0.7316], ["N", "4a", 0.1302, 0.2968, 0.5006], ["N", "4a", 0.2638, 0.0705, 0.4116], ["N", "4a", 0.2748, 0.2017, 0.6673], ["N", "4a", 0.2998, 0.1246, 0.5186], ["N", "4a", 0.3334, 0.3452, 0.1701], ["N", "4a", 0.398, 0.4929, 0.4392]], "relaxed_in": "r²SCAN+rVV10", "starting_structure": "a measured one from the Crystallography Open Database"}, "values": {"sites": {"C1": {"Vzz_1e21_V_per_m2": 2.83, "asymmetry": 0.04}, "C2": {"Vzz_1e21_V_per_m2": 2.16, "asymmetry": 0.95}, "H1": {"Vzz_1e21_V_per_m2": 3.12, "asymmetry": 0.2, "isotope": "2H", "quadrupole_coupling_size_MHz": 0.216, "highest_NQR_line_MHz": 0.173}, "H2": {"Vzz_1e21_V_per_m2": 3.4, "asymmetry": 0.19, "isotope": "2H", "quadrupole_coupling_size_MHz": 0.235, "highest_NQR_line_MHz": 0.187}, "H3": {"Vzz_1e21_V_per_m2": 3.1, "asymmetry": 0.19, "isotope": "2H", "quadrupole_coupling_size_MHz": 0.214, "highest_NQR_line_MHz": 0.171}, "H4": {"Vzz_1e21_V_per_m2": 3.2, "asymmetry": 0.19, "isotope": "2H", "quadrupole_coupling_size_MHz": 0.221, "highest_NQR_line_MHz": 0.177}, "H5": {"Vzz_1e21_V_per_m2": 3.27, "asymmetry": 0.16, "isotope": "2H", "quadrupole_coupling_size_MHz": 0.226, "highest_NQR_line_MHz": 0.179}, "H6": {"Vzz_1e21_V_per_m2": 3.35, "asymmetry": 0.18, "isotope": "2H", "quadrupole_coupling_size_MHz": 0.232, "highest_NQR_line_MHz": 0.184}, "H7": {"Vzz_1e21_V_per_m2": 2.99, "asymmetry": 0.2, "isotope": "2H", "quadrupole_coupling_size_MHz": 0.206, "highest_NQR_line_MHz": 0.165}, "H8": {"Vzz_1e21_V_per_m2": 3.09, "asymmetry": 0.21, "isotope": "2H", "quadrupole_coupling_size_MHz": 0.214, "highest_NQR_line_MHz": 0.171}, "H9": {"Vzz_1e21_V_per_m2": 3.36, "asymmetry": 0.19, "isotope": "2H", "quadrupole_coupling_size_MHz": 0.232, "highest_NQR_line_MHz": 0.185}, "H10": {"Vzz_1e21_V_per_m2": 2.25, "asymmetry": 0.31, "isotope": "2H", "quadrupole_coupling_size_MHz": 0.156, "highest_NQR_line_MHz": 0.129}, "H11": {"Vzz_1e21_V_per_m2": 3.35, "asymmetry": 0.19, "isotope": "2H", "quadrupole_coupling_size_MHz": 0.232, "highest_NQR_line_MHz": 0.184}, "O1": {"Vzz_1e21_V_per_m2": 21.6, "asymmetry": 0.77, "isotope": "17O", "quadrupole_coupling_size_MHz": 13.4, "highest_NQR_line_MHz": 3.68}, "O2": {"Vzz_1e21_V_per_m2": 21.7, "asymmetry": 0.62, "isotope": "17O", "quadrupole_coupling_size_MHz": 13.4, "highest_NQR_line_MHz": 3.79}, "O3": {"Vzz_1e21_V_per_m2": 21.0, "asymmetry": 0.88, "isotope": "17O", "quadrupole_coupling_size_MHz": 13.0, "highest_NQR_line_MHz": 3.5}, "O4": {"Vzz_1e21_V_per_m2": -21.0, "asymmetry": 0.9, "isotope": "17O", "quadrupole_coupling_size_MHz": 13.0, "highest_NQR_line_MHz": 3.5}, "O5": {"Vzz_1e21_V_per_m2": 21.2, "asymmetry": 0.83, "isotope": "17O", "quadrupole_coupling_size_MHz": 13.1, "highest_NQR_line_MHz": 3.57}, "O6": {"Vzz_1e21_V_per_m2": 21.6, "asymmetry": 0.77, "isotope": "17O", "quadrupole_coupling_size_MHz": 13.4, "highest_NQR_line_MHz": 3.67}, "O7": {"Vzz_1e21_V_per_m2": -21.4, "asymmetry": 0.86, "isotope": "17O", "quadrupole_coupling_size_MHz": 13.2, "highest_NQR_line_MHz": 3.58}, "O8": {"Vzz_1e21_V_per_m2": 21.5, "asymmetry": 0.79, "isotope": "17O", "quadrupole_coupling_size_MHz": 13.3, "highest_NQR_line_MHz": 3.65}, "N1": {"Vzz_1e21_V_per_m2": -7.79, "asymmetry": 0.39, "Vzz_axis": "at 87° to the line to its nearest atom, an H", "isotope": "14N", "quadrupole_coupling_size_MHz": 3.85, "highest_NQR_line_MHz": 3.27}, "N2": {"Vzz_1e21_V_per_m2": -7.87, "asymmetry": 0.39, "Vzz_axis": "at 85° to the line to its nearest atom, an H", "isotope": "14N", "quadrupole_coupling_size_MHz": 3.89, "highest_NQR_line_MHz": 3.29}, "N3": {"Vzz_1e21_V_per_m2": 0.44, "asymmetry": 0.8, "Vzz_axis": "at 74° to its shortest bond (to O)", "isotope": "14N", "quadrupole_coupling_size_MHz": 0.22, "highest_NQR_line_MHz": 0.209}, "N4": {"Vzz_1e21_V_per_m2": -6.75, "asymmetry": 0.59, "Vzz_axis": "at 90° to the line to its nearest atom, an H", "isotope": "14N", "quadrupole_coupling_size_MHz": 3.33, "highest_NQR_line_MHz": 2.99}, "N5": {"Vzz_1e21_V_per_m2": 1.63, "asymmetry": 0.44, "Vzz_axis": "at 61° to its shortest bond (to O)", "isotope": "14N", "quadrupole_coupling_size_MHz": 0.807, "highest_NQR_line_MHz": 0.695}, "N6": {"Vzz_1e21_V_per_m2": -7.01, "asymmetry": 0.53, "Vzz_axis": "at 90° to the line to its nearest atom, an H", "isotope": "14N", "quadrupole_coupling_size_MHz": 3.47, "highest_NQR_line_MHz": 3.06}, "N7": {"Vzz_1e21_V_per_m2": -10.5, "asymmetry": 0.82, "Vzz_axis": "at 83° to the line to its nearest atom, an H", "isotope": "14N", "quadrupole_coupling_size_MHz": 5.21, "highest_NQR_line_MHz": 4.98}, "N8": {"Vzz_1e21_V_per_m2": 0.26, "asymmetry": 0.96, "Vzz_axis": "towards a neighbouring O", "isotope": "14N", "quadrupole_coupling_size_MHz": 0.129, "highest_NQR_line_MHz": 0.128}, "N9": {"Vzz_1e21_V_per_m2": -8.19, "asymmetry": 0.35, "Vzz_axis": "at 86° to the line to its nearest atom, an H", "isotope": "14N", "quadrupole_coupling_size_MHz": 4.05, "highest_NQR_line_MHz": 3.39}}}, "ground_state": {"method": "r²SCAN+rVV10", "program": "dft", "energy_above_hull_meV_per_atom": 390, "magnetic_order": "none"}, "notes_on_the_results": {"notes": ["By Löwdin's projections, N2's p orbital along the axis of Vzz holds 1.68 electrons, and the two across it 1.29 each on average; N7's p orbital along the axis of Vzz holds 1.62 electrons, and the two across it 1.17 each on average; N9's p orbital along the axis of Vzz holds 1.69 electrons, and the two across it 1.29 each on average. These counts move charge from anions to cations, so they compare only between sites with like neighbours, and to about 0.03 electron. In our tests such counts followed large changes of a gradient, but not always those of about 10%.", "Where the asymmetry is near 1, Vzz's sign and axis say little."]}, "run_times": {"this_property": ["r²SCAN+rVV10 single point with electric field gradients (60 atoms, 100 k-points): 30 s on 16 vCPUs (AMD EPYC).", "r²SCAN+rVV10 single point (60 atoms, 100 k-points): 33 s on 16 vCPUs (AMD EPYC).", "Together these used 17 vCPU-minutes."]}}